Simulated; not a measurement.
{"formula": "NaBa3TaO6", "space_group": "R-3c", "property": "refractive index and optical absorption", "method": {"name": "r²SCAN by independent particles, moved to HSE06's gap, without excitons, local fields, phonons or spin–orbit coupling", "program": "dft", "known_error": "In our tests on 54 crystals with direct gaps over 1.2 eV, it missed the refractive index measured below the gap by 3% on average, while Abbe numbers were about a quarter too high, and absorption near the edge was often only half the measured."}, "notes": ["The onsets share the error of HSE06's gap. In our tests on 35 oxides of early transition metals to which it gave over 4 eV, HSE06's gap was always wider than the measured one, mostly an edge of absorption, by 1.0 eV on average.", "Coordinates of k are in the reciprocal axes of the conventional cell.", "The remaining notes are on the crystal's structure and ground state.", "In a wide-gap oxide of Ti, V, Nb, Ta, Mo or W, the gap in r²SCAN is typically 0 to 15% below the measured edge of absorption, by our tests."], "values": {"refractive_index_at_long_wavelengths": 1.94, "electronic_permittivity": 3.75, "refractive_index_at_589_nm": 1.98, "refractive_index_at_589_nm_by_polarisation": {"across c": 1.98, "along c": 1.97}, "birefringence_at_long_wavelengths": 0.01, "birefringence_at_589_nm": 0.009, "abbe_number": 35, "onset_of_direct_absorption_at_1_per_μm_eV": 5.09, "onset_above_band_gap_eV": 0.16, "onset_of_direct_absorption_at_10_per_μm_eV": 5.63, "direct_absorption_at_589_nm_per_μm": 0, "efficiency_of_an_ideal_solar_cell_0.5_μm_thick_by_direct_absorption_percent": 0.0}, "structure": {"cell": {"a": 10.296, "c": 11.936}, "sites": [["Na", "6a", 0, 0, 0.25], ["Ba", "18e", 0.3513, 0, 0.25], ["Ta", "6b", 0, 0, 0], ["O", "36f", 0.0202, 0.1683, 0.4021]], "relaxed_in": "r²SCAN", "starting_structure": "a calculated one from the Materials Project"}, "ground_state": {"method": "r²SCAN", "program": "dft", "energy_above_hull_meV_per_atom": 0, "magnetic_order": "none"}, "notes_on_the_results": {"notes": ["Every transition is moved up by 1.03 eV, which makes the least direct gap 4.93 eV, as in HSE06. That is also its band gap.", "The transition across r²SCAN's least direct gap, at the zone-boundary point k = (0.5, 0.5, 0), is forbidden or nearly so: its Kane energy 2|p|²/m is under 0.01 eV. The first transition at that point whose mean Kane energy is 1 eV or more lies 1.45 eV higher.", "The polarisations' onsets lie close together: their spread, from where one reaches 1 per μm to where all do, is 0.06 eV.", "Up to 12 eV, the mean ε₂, smoothed, has peaks of 4.9 at 6.9 eV, 3.8 at 8.3 eV, 4.0 at 9.2 eV and 4.0 at 10.0 eV."]}, "run_times": {"this_property": ["HSE06 single point with band energies (22 atoms, 3×3×3 k-mesh, bands at 3 k-points): 37 s on 16 vCPUs (AMD EPYC).", "r²SCAN single point with independent-particle optics, 2 runs (22 atoms, 54 k-points): 27 s (1 k-point for the optics, 81 empty bands) and 30 min (115 empty bands) on 4 vCPUs (AMD EPYC).", "Together these used 2.2 vCPU-hours."]}}